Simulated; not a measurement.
{"formula": "NbRuGa", "space_group": "P6_3/mmc", "property": "optical response and colour of a metal", "method": {"name": "r²SCAN", "program": "dft", "known_error": "In our tests on 21 metals, its reflectance near 633 nm missed the measured one by 4 percentage points in the median, but by 19 to 28 in copper, TiN and AuAl₂, and in an earlier test by 38 in VN."}, "notes": ["The spectrum is that of independent particles, without local fields or spin–orbit coupling. The free electrons' damping isn't calculated, but taken as 0.1 eV. The transitions between bands are smeared by 0.1 eV, and their lifetimes, which would smooth peaks and dips, are left out.", "A reflectance is a flat surface's at normal incidence, and the colour is that of its mirror reflection in daylight. They and ε are means over polarisations. The film is free-standing and has that mean ε, and the sunlight is AM1.5G. The sphere is far smaller than the wavelength, and a value for a range is a mean over photon energy. The dip is the lowest clear local minimum from 390 to 750 nm, and its place is only rough.", "The lowest plasmon is taken as the first energy at which ε₁ rises through zero with an ε₂ under 2, or under 5 if that zero is sharp. The strongest peak of energy loss can lie far higher. Over 8 eV ε₁ often grazes zero, so the plasmon can be many eV wide, and another zero could have counted. Its energy hasn't been tested against measurement."], "structure": {"cell": {"a": 4.425, "c": 5.343}, "sites": [["Nb", "2a", 0, 0, 0], ["Ru", "2c", "1/3", "2/3", 0.25], ["Ga", "2d", "1/3", "2/3", 0.75]], "relaxed_in": "r²SCAN", "starting_structure": "a calculated one from the Alexandria database"}, "values": {"unscreened_plasma_energy_of_free_electrons_eV": 5.67, "least_unscreened_plasma_energy_over_polarisations_eV": 5.22, "polarisation_of_plasmon_and_onset": "along c", "lowest_plasmon_eV": 20.66, "interband_onset_eV": null, "reflectance_percent": {"450 nm": 65, "550 nm": 61, "633 nm": 59, "650 nm": 60}, "permittivity_at_633_nm": {"ε1": -2.0, "ε2": 26}, "dip_in_reflectance": {"wavelength_nm": 610, "reflectance_percent": 59}, "interband_ε2": {"0.5 eV": 59, "0.75 eV": 39, "1 eV": 38, "1.25 eV": 44, "1.5 eV": 37, "2 eV": 26, "3 eV": 15, "5 eV": 12}, "plasmonic_quality_−ε1/ε2_at_633_nm": 0.08, "colour_CIELAB": {"L*": 82, "a*": -1, "b*": -3, "C*": 3}, "sunlight_absorbed_by_an_opaque_piece_percent": 35, "daylight_through_a_10_nm_film_percent": 15, "width_of_hyperbolic_range_eV": 0.0, "absorption_of_a_small_sphere_in_water_um2_per_um3": {"400 to 700 nm": 11, "700 to 1350 nm": 3.8}, "mean_interband_ε2_from_800_to_2500_nm": 42}, "ground_state": {"method": "r²SCAN", "program": "dft", "energy_above_hull_meV_per_atom": 128, "magnetic_order": "none"}, "notes_on_the_results": {"notes": ["The free electrons' plasma energy is 5.67 eV (5.2 across c and 6.5 along c). The plasmon is given for light polarised along c, where the crystal conducts best. That polarisation's ε₁ first rises through zero at 1.14 eV, but with an ε₂ of 45 that is too damped to count as a plasmon. The lowest zero that is sharp, or has little loss, is the plasmon at 20.66 eV.", "Up to 8 eV, the mean ε₂ of the transitions between bands has a local peak of 13 at 4.7 eV. For light polarised along c, the ε₂ of the transitions between bands is already over 1 at 0.3 eV, the lowest energy that is looked at, so no onset is given. A clear window, in which it stays under 1 just above the plasmon, is looked for only where the plasmon lies under 5 eV.", "At 633 nm, by axis, ε is 2.1 + 24i across c and −10 + 30i along c. Depending on the polarisation, it reflects 55% across c and 67% along c, a contrast of 12 points.", "Between 0.5 and 5 eV, a small sphere of it in water absorbs with its most prominent peak at 3.73 eV, where its cross-section for each volume is 40 μm² per μm³ and ε is −2.1 + 7.1i for the polarisation that absorbs most. The sphere's plasmon needs ε₁ near −3.5 and a small ε₂.", "From 3.90 eV to 4.81 eV, ε₁ is negative for one polarisation and positive for another, and that is the widest of several such stretches. But to count as hyperbolic it has to be larger in size than ε₂ in both, and no such range is 0.05 eV wide. Within that stretch it comes nearest at 4.66 eV, where ε is −2.6 + 11i across c and 4.4 + 18i along c."]}, "run_times": {"this_property": ["r²SCAN single point with independent-particle optics (6 atoms, 800 k-points, 93 bands, k·p interpolation between the k-points): 48 s on 4 vCPUs (Intel Xeon)."]}}